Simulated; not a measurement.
{"formula": "YbPuRu2", "space_group": "R-3m", "property": "Mössbauer parameters", "of": {"nucleus": "99Ru"}, "method": {"name": "r²SCAN", "program": "dft", "known_error": "In our tests its isomer shifts missed 11 measured ones by 0.06 mm/s on average, of a range of 1.9."}, "notes": ["The parameters are for atoms at rest. Velocities are for the γ ray of 89.4 keV. The coupling is eQVzz, for the excited level's tabulated quadrupole moment Q of +231 mb (Stone, IAEA, INDC(NDS)-0833, 2021).", "The hyperfine field rests on the calculated magnetic order, leaves out its orbital and dipolar parts, which can be as large, and isn't given as a value. In our tests on two oxides, with parallel spins, it was 0.9 and 2.9 times the measured one.", "The isomer shift is against Ru metal, from the density at the nucleus by a straight line that is fitted to the measured shifts of 11 sites. Four of those are complex ions, which we calculated in salts of our own choice. We haven't compared this nucleus's calculated couplings with measured ones.", "Spin–orbit coupling is left out, which can move the gradients at and beside Yb and Pu. In our tests it moved some heavy elements' by next to nothing, and Bi's in Bi₂Se₃ by over half.", "The gradients are those of the magnetic state, whose order, uneven filling of the orbitals or slight distortion can give a site a gradient or an asymmetry that the structure's symmetry forbids.", "The remaining notes are on the crystal's structure and ground state.", "r²SCAN binds trivalent Yb too weakly, by about 0.6 eV for each Yb atom beyond its usual error, and divalent YbCl₂ by 0.4, in our tests against measurement. It also puts Yb's filled 4f levels too high, which narrows the gap of a compound of divalent Yb or closes it.", "A partly filled 5f shell has several states in r²SCAN, and a calculation can end in one that is up to 0.1 eV per atom above the lowest, with another gap and another ranking of the magnetic orders. In our tests, r²SCAN's volumes for metals with moments on plutonium ran from 6% too small to 10% too large.", "The ground state's moments on plutonium are the spins alone, without the orbital moments that spin–orbit coupling brings. The real moments on plutonium, and their order, may be quite different, and in many such metals they vanish.", "Spin–orbit coupling, which is left out, splits the 5f bands of plutonium, and DFT can miss strong correlation in them, so the real states at the Fermi level may be quite different.", "r²SCAN can give a metal moments that are too large, or that the real one lacks, and can choose the wrong order."], "structure": {"cell": {"a": 5.014, "c": 10.705}, "sites": [["Yb", "3a", 0, 0, 0], ["Pu", "3b", 0, 0, 0.5], ["Ru", "6c", 0, 0, 0.2755]], "relaxed_in": "r²SCAN", "starting_structure": "a calculated one from the Alexandria database"}, "values": {"sites": {"Ru": {"isomer_shift_mm_per_s": -0.25, "quadrupole_coupling_mm_per_s": 1.1, "Vzz_1e21_V_per_m2": 14.2, "asymmetry": 0, "Vzz_axis": "along c (towards a neighbouring Pu)", "contact_hyperfine_field_T": null}}}, "ground_state": {"method": "r²SCAN", "program": "dft", "energy_above_hull_meV_per_atom": 0, "magnetic_order": "ferrimagnetic"}, "notes_on_the_results": {"notes": ["At Ru the calculation gives a contact hyperfine field of +25.9 T, counted as positive along the crystal's net spin moment."]}, "run_times": {"this_property": ["r²SCAN single point with electric field gradients, with its SCF unconverged (4 atoms, 24×24×24 k-mesh, spin-polarised): 4.5 min on 16 vCPUs (AMD EPYC).", "r²SCAN single point with electric field gradients, 3 runs (4 atoms, spin-polarised): from 2.6 min (24×24×24 k-mesh) to 3.6 min (5,408 k-points) on 16 vCPUs (AMD EPYC), summing to 9.6 min.", "r²SCAN single point (4 atoms, 15×15×15 k-mesh, spin-polarised): 2.4 min on 16 vCPUs (AMD EPYC).", "Together these used 4.4 vCPU-hours."]}}